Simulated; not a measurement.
{"formula": "PtTeSe4", "space_group": "C2/m", "property": "point defect", "of": {"defect": "interstitial H"}, "method": {"name": "r²SCAN+rVV10 supercell at one k-point, searched from several starting structures in PBEsol, corrected for its size, and set against HSE06's band edges", "program": "VASP 6.6.1, with our DFT code for the band edges and the permittivity, and pydefect 0.10.1 for the correction", "known_error": "Hydrogen's levels were 0.07 eV from measured ones on average in eight semiconductors; formation energies were 0.5 eV off for Schottky and Frenkel pairs, nearly all in halides, and a like calculation of neutral oxygen vacancies was 0.8 eV off."}, "notes": ["Charges from +1 to −1 were calculated, in a supercell of 48 atoms whose images lie 10.1 Å apart. There, at one mean-value k-point, away from Γ, VASP relaxed twelve defect structures with PBEsol, and then, with r²SCAN+rVV10, the best at each charge that the defect held. A relaxation stops, often at its first step in the second functional, once it is predicted to gain under 4 meV more in the first or 8 meV in the second, and that gain is counted. One that runs out of steps may have up to 50 meV left. The size correction (after Kumagai and Oba) uses a static permittivity of 13 to 63 by axis, from our DFT code's perturbation theory with r²SCAN. That functional gives this crystal a direct gap of only 0.40 eV, so the permittivity is a rough one, from a coarse k-mesh that avoids the points of high symmetry.", "H₂ is taken as no richer than at 1000 K and 1 bar, and all else is at 0 K.", "The remaining notes are on the crystal's structure and ground state.", "Without spin–orbit coupling, a narrow gap in r²SCAN+rVV10 of a compound of Sb, Te, Hg or Tl can be too wide as well as too narrow."], "caution": "Some of these results are doubtful; see the notes after them.", "values": {"host_band_gap_eV": 0.43, "stable_charges": [1, -1], "further_charges_may_be_stable": true, "transition_levels": [{"charges": "+1/-1", "above_valence_band_eV": 0.03, "below_conduction_band_eV": 0.39}], "formation_energy_with_fermi_level_at_valence_band_top_eV": {"+1": 1.14, "-1": 1.21}, "formation_energy_with_fermi_level_in_mid_gap_eV": 1.0, "growth_for_these_energies": {"favours_the_defect": "most", "chemical_potentials_from_elements_at_0_K_eV": {"H": -0.71}, "in_equilibrium_with": ["H₂ gas at 1000 K and 1 bar"]}}, "structure": {"cell": {"a": 12.075, "b": 3.797, "c": 6.588, "beta": 101.02}, "sites": [["Pt", "2a", 0, 0, 0], ["Te", "2d", 0, 0.5, 0.5], ["Se", "4i", 0.1329, 0, 0.3474], ["Se", "4i", 0.3791, 0, 0.0923]], "relaxed_in": "r²SCAN+rVV10", "starting_structure": "a calculated one from the Open Quantum Materials Database"}, "ground_state": {"method": "r²SCAN+rVV10", "program": "our DFT code", "energy_above_hull_meV_per_atom": 63, "magnetic_order": "none"}, "notes_on_the_results": {"notes": ["Aligned by the mean electrostatic potential, HSE06's valence-band top lies 0.12 eV below r²SCAN+rVV10's, and its conduction-band bottom 0.20 eV above r²SCAN+rVV10's, whose gap is 0.11 eV with the supercell's settings. These values leave out spin–orbit coupling, which widens the ground state's gap by 0.02 eV. Unless it is said below, a deep level stays put while those edges move, so its depth changes by that edge's shift.", "The level (+1/−1) takes more than one electron at once, but there the charge 0 lies 0.03 eV higher by a hydrogen-like estimate, so near that a negative U isn't shown.", "At a charge of +1, it has 1 Se at 1.52 Å. At a charge of −1, it has 1 Pt at 1.61 Å and 1 Se at 1.87 Å, and one Se atom has moved 0.8 Å away from it.", "The level (+1/−1) lies so near the valence-band top that the charge +1 may not be stable. Only its likeliest places were calculated, so a lower one may have been missed. Only the nearest neighbours are listed, so longer bonds may be left out.", "The remaining notes are on the crystal's structure and ground state.", "The crystal's relaxation began in space group P-1 with 6 atoms in the primitive cell, and ended within 0.03 Å of the higher symmetry of space group C2/m."]}, "run_times": {"this_property": ["Our DFT code, r²SCAN single point, 2 runs (6 atoms): 6 s (72 k-points) and 15 s (288 k-points) on 4 vCPUs (AMD EPYC).", "Our DFT code, r²SCAN single point with band energies (6 atoms, 160 k-points, bands at 390 k-points): 10 s on 16 vCPUs (AMD EPYC).", "Our DFT code, r²SCAN single point with band energies, 2 runs (6 atoms, 160 k-points): 14 s (bands at 91 k-points) and 14 s (bands at 90 k-points) on 4 vCPUs (AMD EPYC).", "Our DFT code, HSE06 single point with band energies, 3 runs (6 atoms, 112 k-points): from 3.0 min (bands at 9 k-points) to 4.0 min (bands at 14 k-points) on 16 vCPUs (AMD EPYC), summing to 10 min.", "Our DFT code, HSE06 single point (6 atoms, 112 k-points): 87 s on 16 vCPUs (AMD EPYC).", "Our DFT code, r²SCAN single point with band energies (6 atoms, 128 k-points, bands at 4 k-points): 10 s on 4 vCPUs (AMD EPYC).", "Our DFT code, r²SCAN DFPT permittivity and Born charges with their ground state (6 atoms, 72 k-points): 91 s on 16 vCPUs (AMD EPYC).", "Our DFT code, r²SCAN DFPT Γ-point phonons with their ground state (6 atoms, 72 k-points): 4.5 min on 16 vCPUs (AMD EPYC).", "pydefect, finite-size charge corrections, 12 runs: 2 to 4 s each on 4 vCPUs, summing to 34 s.", "Its runs, timed or not, include those on the perfect crystal, and any on an element, but not those behind its hull of competing phases."]}}